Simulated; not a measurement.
{"formula": "Ba3Ga8Sn3", "space_group": "C2/m", "property": "plasma frequency and Fermi velocity", "method": {"name": "r²SCAN", "program": "The DFT code and BoltzTraP2 26.3.1", "known_error": "In our tests on 28 metals, its plasma frequencies missed the measured ones by 13% in the median and were mostly too high, most of all in the magnets Fe and FeSn, at 1.7 and 2.6 times the measured."}, "notes": ["BoltzTraP2 interpolated the bands from 3692 irreducible k-points. The sums over the Fermi surface are at 300 K, without spin–orbit coupling. The plasma frequency is Drude's, unscreened. All electrons are taken to have one mean free path λ, which isn't calculated. Correlations that make electrons heavier are left out.", "The remaining notes are on the crystal's structure and ground state.", "r²SCAN puts grey tin, the reference for Sn, about 0.1 eV per atom too far below white tin, the metal (against the real difference in Mehl et al., arXiv:2010.07168). So a metal's formation energy can be about 0.1 eV too high for each Sn atom, as our fit to measured intermetallics also finds, with a wide scatter. That changes its energy above the hull only where elemental Sn is a competing phase."], "values": {"plasma_frequency_eV": 3.74, "rms_fermi_velocity_1e5_m_per_s": 6.46, "resistivity_times_mean_free_path_1e-16_ohm_m2": 24.8, "lowest_plasma_frequency_eV": 3.4, "highest_plasma_frequency_eV": 4.11, "resistivity_times_mean_free_path_along_best_axis_1e-16_ohm_m2": 21.2, "resistivity_times_mean_free_path_along_worst_axis_1e-16_ohm_m2": 29.5}, "structure": {"cell": {"a": 17.761, "b": 4.746, "c": 10.488, "beta": 126.43}, "sites": [["Ba", "2a", 0, 0, 0], ["Ba", "4i", 0.3174, 0, 0.3165], ["Ga", "4i", 0.1488, 0, 0.8713], ["Ga", "4i", 0.1509, 0, 0.4161], ["Ga", "4i", 0.3287, 0, 0.6859], ["Ga", "4i", 0.4884, 0, 0.7034], ["Sn", "2c", 0, 0, 0.5], ["Sn", "4i", 0.3437, 0, 0.9773]], "relaxed_in": "r²SCAN", "starting_structure": "a calculated one from the Alexandria database"}, "ground_state": {"method": "r²SCAN", "program": "dft", "energy_above_hull_meV_per_atom": 121, "magnetic_order": "none"}, "notes_on_the_results": {"notes": ["The plasma frequency is 4.11 eV at 13° from the normal to the bc plane, 3.68 along b and 3.40 at 13° from c, with a root mean square of 3.74. On their own k-mesh, these sums have 0.33 states per eV and atom at the Fermi level.", "The resistivity times λ is 21.2 × 10⁻¹⁶ Ω m² at 10° from the normal to the bc plane, 25.0 along b and 29.5 at 10° from c, with a harmonic mean of 24.8."]}, "run_times": {"this_property": ["r²SCAN single point with band energies, 10 runs (14 atoms, 135 k-points): from 15 s (bands at 69 k-points) to 2.4 min (bands at 1,846 k-points) on 16 vCPUs, summing to 12 min.", "BoltzTraP2, band interpolation and Boltzmann transport, 4 runs (14 atoms): from 4 s (6 bands, 69 irreducible k-points) to 11 s (7 bands, 1,256 irreducible k-points) on 4 vCPUs (AMD EPYC), summing to 24 s.", "BoltzTraP2, band interpolation and Boltzmann transport (14 atoms, 7 bands, 3,692 irreducible k-points): 34 s on 32 vCPUs (Intel Xeon).", "Together these used 3.6 vCPU-hours."]}}